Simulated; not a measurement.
{"formula": "CsRb2EuF6", "space_group": "C2/m", "property": "Mössbauer parameters", "of": {"nucleus": "151Eu"}, "method": {"name": "r²SCAN", "program": "dft", "known_error": "In our tests its isomer shifts missed 26 measured ones by 1.3 mm/s on average, of a range of 14."}, "notes": ["The parameters are for atoms at rest. Velocities are for the γ ray of 21.54 keV. The coupling is eQVzz, for the ground level's tabulated quadrupole moment Q of +903 mb (Stone, IAEA, INDC(NDS)-0833, 2021).", "The isomer shift is against EuF₃, from the density at the nucleus by a straight line that is fitted to the measured shifts of 26 sites. It spreads the shifts of Eu(II) about half as widely again as they are measured. For Eu(III) it has held only in oxides and a fluoride. Beside Cl and Br, r²SCAN left that ion partly divalent, and its shift 4 mm/s too low. We haven't compared this nucleus's calculated couplings with measured ones.", "Spin–orbit coupling is left out, which can move the gradients at and beside Eu. In our tests it moved some heavy elements' by next to nothing, and Bi's in Bi₂Se₃ by over half.", "The gradients are those of the magnetic state, whose order, uneven filling of the orbitals or slight distortion can give a site a gradient or an asymmetry that the structure's symmetry forbids.", "The remaining notes are on the crystal's structure and ground state.", "r²SCAN puts Eu's filled 4f levels too high, which narrows the gap of a compound of divalent Eu or closes it, and its volume can be 5% too small. It also binds trivalent Eu too weakly, by about 0.6 eV for each Eu atom beyond its usual error, in our test against measurement.", "Beside the open 4f shell of trivalent Ce, Eu or Yb, the gap in r²SCAN usually opens at the 4f levels, and was 4 to 8 times too narrow in our tests on five oxides.", "r²SCAN can choose the wrong magnetic order, or give one to a crystal that really has none."], "caution": "The crystal's structure or ground state is in some doubt; see the notes after the results.", "structure": {"cell": {"a": 11.667, "b": 6.849, "c": 6.877, "beta": 122.86}, "sites": [["Cs", "2a", 0, 0, 0], ["Rb", "4i", 0.2454, 0, 0.7168], ["Eu", "2d", 0, 0.5, 0.5], ["F", "4i", 0.2981, 0, 0.1631], ["F", "8j", 0.0819, 0.2717, 0.375]], "relaxed_in": "r²SCAN", "starting_structure": "a calculated one from the Alexandria database"}, "values": {"sites": {"Eu": {"isomer_shift_mm_per_s": 2.3, "quadrupole_coupling_mm_per_s": null}}}, "ground_state": {"method": "r²SCAN", "program": "dft", "energy_above_hull_meV_per_atom": 42, "magnetic_order": "ferromagnetic", "kind_of_order_is_decided_in_this_method": false}, "notes_on_the_results": {"notes": ["At Eu the calculation gives a quadrupole coupling eQVzz of −4.73 mm/s, from Vzz = −3.76 at 49° to its shortest bond (to F) and η = 0.50, with Vzz in 10²¹ V/m².", "No quadrupole coupling is given as a value, since the f shell isn't half full, and this calculation can't be relied on for which of its orbitals are filled.", "No hyperfine field is given, since in our tests at Eu and Gd its contact part was 3 to 8 times the whole measured field.", "The remaining notes are on the crystal's structure and ground state.", "Its Eu has a moment of about 6 μB, which marks it as trivalent, or nearly so. The real trivalent ion has no moment in its ground state, since its orbital moment, which is left out here, cancels its spin. r²SCAN also puts its one empty majority-spin 4f level at or just above the Fermi level, which closes any real gap or makes it far too narrow.", "The magnetic order is undecided, since the lowest states are too close to rank with confidence."]}, "run_times": {"this_property": ["r²SCAN single point with electric field gradients (10 atoms, 180 k-points, spin-polarised): 13 s on 16 vCPUs (AMD EPYC)."]}}